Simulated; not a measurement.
{"formula": "MgVO3", "space_group": "Pnma", "property": "band gap", "method": {"name": "HSE06, without phonons or spin–orbit coupling", "program": "dft", "known_error": "In our tests on seven magnetic oxides of Ti or V, HSE06's gap was 0.9 to 2.2 eV wider than the measured one."}, "notes": ["HSE06's band edges were sought on its k-mesh, at points where the ground state's bands lie at or near their edges, and where its own levels pointed to a narrower gap. So a place that symmetry doesn't fix is usually taken from those bands, and is only rough.", "HSE06 can hold up moments and open a false gap in a compound that is really a metal, as many with one d electron or a mixed valence are.", "Coordinates of k are in the reciprocal axes of the conventional cell.", "The remaining notes are on the crystal's structure and ground state.", "r²SCAN+U can choose the wrong magnetic order, or give one to a crystal that really has none.", "A U can give moments to a compound with one d electron that really has none, as it does the metal SrVO₃, and VO₂, whose ions really pair."], "structure": {"cell": {"a": 5.155, "b": 7.388, "c": 5.002}, "sites": [["Mg", "4c", 0.0567, 0.25, 0.4918], ["V", "4a", 0, 0, 0], ["O", "4c", 0.4417, 0.25, 0.6224], ["O", "8d", 0.1979, 0.5642, 0.6754]], "relaxed_in": "r²SCAN+U (U = 1 eV on V)", "starting_structure": "a calculated one from the Alexandria database"}, "values": {"band_gap_eV": 1.98, "gap_type": "indirect", "valence_top_at": "near k = (0.47, 0.21, 0)", "conduction_bottom_at": "Γ", "least_direct_gap_eV": 2.04, "least_direct_gap_at": "zone-boundary point k = (0, 0.5, 0)", "sizes_of_the_largest_moments_within_atomic_spheres_μB": {"V": 0.78}}, "ground_state": {"method": "r²SCAN+U", "program": "dft", "energy_above_hull_meV_per_atom": 79, "band_gap_eV": 0.54, "magnetic_order": "antiferromagnetic"}, "notes_on_the_results": {"notes": ["The remaining notes are on the crystal's structure and ground state.", "The crystal lies 79 meV per atom above another structure of this formula, one from the Materials Project in space group Cmcm."]}, "run_times": {"this_property": ["HSE06 single point with band energies (20 atoms, 32 k-points, bands at 3 k-points, spin-polarised): 67 s on 16 vCPUs (AMD EPYC)."]}}